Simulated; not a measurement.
{"formula": "ScFeRh2Sb2", "space_group": "Pmn2_1", "property": "orbital make-up of the electronic states", "method": {"name": "r²SCAN, with Löwdin's projections of the states", "program": "our DFT code", "known_error": "In our tests on 61 crystals, our DFT code and VASP agreed within 0.05 eV on a centre and 1 point on a share nine times in ten, but another choice of orbitals often changes a share by 10 to 60% of itself, and typically moves a centre by 0.1 eV, or by 0.3 for an early metal's d and 0.7 for a metal's p."}, "notes": ["Our DFT code projects the states on free atoms' orbitals, made orthogonal by Löwdin's method, and our own script averages over energy, so counts and shares are approximate.", "A shell's centre is the mean energy of the middle 80% of its filled states, over all its element's atoms, and its marks are the means around their 10% and 90% points. Its count includes its share of the bonds, so a formally empty shell has one too.", "Energies are from the Fermi level, and states are counted down to −12 eV, or −17 for Sc 3d, Sb 5s and Sb 5p. A shell may have gaps between its marks, so its centre is a mean and needn't be a level. Weight in a distant band can pull a mark far out, and the centre too.", "Densities of states are of both spins, and are converged to about 5%, except beside narrow peaks and in dips. Those at the Fermi level are averaged over about 0.1 eV, so beside a steep edge they take in its tail.", "The rest of the states lies in shells that aren't named, such as most elements' outer s, or in no orbital, as between the atoms. Most metals' empty p shells aren't projected on, so their neighbours' counts and shares take in part of that weight.", "The d shell of Sc is wide enough to take in part of the neighbours' states, so its weight in the filled states and at the Fermi level can be too high.", "These states are calculated without spin–orbit coupling, which would split Sb 5p.", "The remaining notes are on the crystal's structure and ground state.", "r²SCAN puts the magnetic metals Cr, Fe and Co too low in energy beside many of their compounds, so one that has been made can seem unstable, most of all where that element is among its competing phases.", "r²SCAN can give a metal moments that are too large, or that the real one lacks, and can choose the wrong order."], "structure": {"cell": {"a": 4.394, "b": 8.581, "c": 6.176}, "sites": [["Sc", "2a", 0, 0.1244, 0], ["Fe", "2a", 0, 0.621, 0.0096], ["Rh", "2a", 0, 0.387, 0.2695], ["Rh", "2a", 0, 0.8598, 0.2467], ["Sb", "2a", 0, 0.1263, 0.4985], ["Sb", "2a", 0, 0.6262, 0.5295]], "relaxed_in": "r²SCAN", "starting_structure": "a calculated one from the Open Quantum Materials Database"}, "values": {"filled_shells": {"Sc 3d": {"electrons_per_atom": 1.8, "centre_eV": -2.09, "lower_mark_eV": -6.0, "upper_mark_eV": -0.3}, "Fe 3d": {"electrons_per_atom": 6.5, "centre_eV": -3.36, "lower_mark_eV": -4.9, "upper_mark_eV": -0.9}, "Rh 4d": {"electrons_per_atom": 8.5, "centre_eV": -2.83, "lower_mark_eV": -4.6, "upper_mark_eV": -1.2}, "Sb 5s": {"electrons_per_atom": 1.6, "centre_eV": -10.02, "lower_mark_eV": -10.7, "upper_mark_eV": -6.0}, "Sb 5p": {"electrons_per_atom": 3.6, "centre_eV": -3.5, "lower_mark_eV": -5.4, "upper_mark_eV": -0.7}}, "states_at_the_fermi_level_per_eV_per_atom": 0.32, "mean_states_per_eV_per_atom_in_ranges_from_the_fermi_level": {"−1.5 to 0 eV": 0.69, "−0.3 to 0 eV": 0.41, "0 to 0.3 eV": 0.28, "0 to 1.5 eV": 0.56}, "shares_at_the_fermi_level_percent": {"Rh 4d": 32, "Sb 5p": 31, "Sc 3d": 18, "Fe 3d": 8, "Sb 5s": 2, "the rest": 9}, "states_at_the_fermi_level_per_eV_per_atom_of_its_element": {"Sc 3d": 0.35, "Fe 3d": 0.16, "Rh 4d": 0.31, "Sb 5s": 0.019, "Sb 5p": 0.3}}, "ground_state": {"method": "r²SCAN", "program": "our DFT code", "energy_above_hull_meV_per_atom": 48, "magnetic_order": "ferromagnetic"}, "notes_on_the_results": {"notes": ["Within 1.5 eV of the Fermi level the density of states, per eV and atom and averaged over about 0.1 eV, is highest (0.99) at +1.00 eV. Within 1.5 eV of the Fermi level it is lowest (0.25) at +0.45 eV."]}, "run_times": {"this_property": ["Our DFT code, r²SCAN single point with density of states (12 atoms, 192 k-points, 1,320-point k-mesh for the density of states, spin-polarised): 4.4 min on 16 vCPUs (Intel Xeon)."]}}